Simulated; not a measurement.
{"formula": "Rb2KCaCl5", "space_group": "Immm", "property": "effective masses", "method": {"name": "r²SCAN+rVV10 without spin–orbit coupling or phonons, as the bare bands' conductivity masses, averaged over each edge's carriers at 300 K", "program": "The DFT code and BoltzTraP2 26.3.1", "known_error": "In our tests against HSE06 with spin–orbit coupling, r²SCAN's mean masses were 8% off for the electrons of 12 semiconductors and 13% off for the holes of nine, which were mostly too light."}, "notes": ["A carrier's mass is the harmonic mean over directions.", "The distance to the next band is the least at one k-point, among the states within 0.1 eV of the edge.", "Values are capped at 50 mₑ. A heavier mass is only rough, and the interpolation's noise can make it far too light.", "Coordinates of k are in the reciprocal axes of the conventional cell.", "The remaining notes are on the crystal's structure and ground state.", "The gap of a halide in r²SCAN+rVV10 is typically 25 to 35% too narrow, by our tests."], "values": {"electron_mass_mₑ": 0.5, "electron_masses_by_direction_mₑ": {"along a": 0.47, "along c": 0.5, "along b": 0.53}, "electron_density_of_states_mass_mₑ": 0.49, "effective_density_of_conduction_states_at_300_K_per_cm3": 8.7e+18, "conduction_bottom_at": "Γ", "distance_to_the_next_conduction_band_eV": 1.15, "hole_mass_mₑ": 2.4, "hole_masses_by_direction_mₑ": {"along b": 0.81, "along a": "over 50", "along c": "over 50"}, "hole_density_of_states_mass_mₑ": 9.0, "effective_density_of_valence_states_at_300_K_per_cm3": 6.8e+20, "valence_top_at": "zone-boundary point k = (0, 0, 1)", "distance_to_the_next_valence_band_eV": 0.0}, "structure": {"cell": {"a": 5.168, "b": 7.435, "c": 15.597}, "sites": [["Rb", "4i", 0, 0, 0.2933], ["K", "2b", 0, 0.5, 0.5], ["Ca", "2d", 0.5, 0, 0.5], ["Cl", "2c", 0.5, 0.5, 0], ["Cl", "8l", 0, 0.2469, 0.1251]], "relaxed_in": "r²SCAN+rVV10", "starting_structure": "a calculated one from the Alexandria database"}, "ground_state": {"method": "r²SCAN+rVV10", "program": "dft", "energy_above_hull_meV_per_atom": 74, "magnetic_order": "none"}, "notes_on_the_results": {"notes": ["Holes, whose edge lies at the zone-boundary point k = (0, 0, 1): 0.81 mₑ along b, 59 along a and 80 along c, with a harmonic mean of 2.36. Their density-of-states mass, with all bands and valleys, is 8.98 mₑ. At the edge's own wavevector, the next band lies 0.04 eV lower. Among the states within 0.1 eV of the edge, that vertical distance falls to zero."]}, "run_times": {"this_property": ["r²SCAN+rVV10 single point with band energies (9 atoms, 45 k-points, bands at 40 k-points): 18 s on 4 vCPUs (Intel Xeon).", "r²SCAN+rVV10 single point with band energies, 4 runs (9 atoms, 45 k-points): from 11 s (bands at 320 k-points) to 18 s (bands at 254 k-points) on 16 vCPUs (Intel Xeon), summing to 55 s.", "BoltzTraP2, band interpolation and Boltzmann transport (9 atoms, 4 bands, 508 irreducible k-points): 6 s on 4 vCPUs (AMD EPYC).", "Together these used 16 vCPU-minutes."]}}